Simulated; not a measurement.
{"formula": "BiScWO6", "space_group": "P-31c", "property": "refractive index and optical absorption", "method": {"name": "r²SCAN with spin–orbit coupling, by independent particles, with the shift that would give HSE06's gap without the coupling, and without excitons, local fields or phonons", "program": "dft", "known_error": "In our tests it missed 15 measured gaps of compounds of Tl, Pb or Bi by 0.4 eV on average, mostly too low, and eight refractive indices were 4% too high."}, "notes": ["Each transition is smeared by 0.1 eV, which limits how well an onset is placed.", "The onsets share the error of HSE06's gap. In our tests on 25 oxides of early transition metals to which it gave 2 to 4 eV, HSE06 missed the measured gap, mostly an edge of absorption, by 0.4 eV on average, and was usually too wide.", "The remaining notes are on the crystal's structure and ground state.", "The gap in r²SCAN is typically 20 to 30% too narrow, by our tests.", "With spin–orbit coupling a gap in r²SCAN is usually too narrow, so it needn't be nearer the real one than the gap without."], "values": {"refractive_index_at_long_wavelengths": 2.4, "electronic_permittivity": 5.78, "refractive_index_at_589_nm": 2.56, "birefringence_at_long_wavelengths": 0.015, "birefringence_at_589_nm": 0.004, "abbe_number": null, "onset_of_direct_absorption_at_1_per_μm_eV": 2.94, "onset_above_band_gap_eV": 0.68, "onset_of_direct_absorption_at_10_per_μm_eV": 3.45, "direct_absorption_at_589_nm_per_μm": 0, "efficiency_of_an_ideal_solar_cell_0.5_μm_thick_by_direct_absorption_percent": 4.5}, "structure": {"cell": {"a": 5.317, "c": 9.769}, "sites": [["Bi", "2b", 0, 0, 0], ["Sc", "2c", "1/3", "2/3", 0.25], ["W", "2d", "2/3", "1/3", 0.25], ["O", "12i", 0.0239, 0.377, 0.6402]], "relaxed_in": "r²SCAN", "starting_structure": "a calculated one from the Alexandria database"}, "ground_state": {"method": "r²SCAN", "program": "dft", "energy_above_hull_meV_per_atom": 41, "magnetic_order": "none"}, "notes_on_the_results": {"notes": ["Every transition is moved up by 0.73 eV, which without the coupling would make the least direct gap 3.12 eV, as in HSE06. The coupling narrows r²SCAN's least direct gap by 0.39 eV, to 2.00 eV, which the shift makes 2.73 eV. It narrows r²SCAN's band gap by 0.24 eV, and the same change turns the 2.50 eV in HSE06 into 2.25 eV.", "Some polarisation reaches 1 per μm at 2.87 eV, and at 3.12 eV all of them do, a spread of 0.25 eV. By axis, it is first reached at 2.87 eV across c and 3.12 eV along c.", "Up to 10 eV, the mean ε₂, smoothed, has peaks of 5.4 at 3.7 eV, 7.2 at 5.0 eV and 3.8 at 9.7 eV.", "The mean index rises by 0.1454 from 656 to 486 nm, for an Abbe number of 10.7, which doesn't count, since the crystal absorbs at or near those wavelengths.", "Sunlight (AM1.5G) offers 9.7 mA/cm² above the band gap of 2.25 eV, of which a film 500 nm thick on a mirror, with no reflection at its front, absorbs 2.6 by direct transitions. With only the radiative loss of a perfect absorber with that gap, a film's efficiency would be 4.5%. With so indirect a gap a real film also absorbs with a phonon's help, as silicon does, and could be far more efficient.", "Without the coupling, by the same functional and shift, absorption would reach 1 per μm at 3.22 eV, which is 0.72 eV above its band gap of 2.50 eV; the spread between polarisations would be 0.31 eV; the index at 589 nm would be 2.48; a film's efficiency would be 2.0%."]}, "run_times": {"this_property": ["r²SCAN single point (18 atoms, 48 k-points): 10 s on 4 vCPUs (AMD EPYC).", "HSE06 single point (18 atoms, 48 k-points): 18 s on 16 vCPUs (AMD EPYC).", "r²SCAN+SOC single point with band energies (18 atoms, 48 k-points, with a search for the band edges over many further k-points): 14 s on 16 vCPUs (AMD EPYC).", "r²SCAN+SOC single point with independent-particle optics (18 atoms, 75 k-points, 4,800-point k-mesh for the optics, 146 empty bands): 32 min on 32 vCPUs (AMD EPYC).", "r²SCAN single point with independent-particle optics (18 atoms, 75 k-points, 4,800-point k-mesh for the optics, 73 empty bands): 2.9 min on 16 vCPUs (AMD EPYC).", "r²SCAN single point with independent-particle optics (18 atoms, 75 k-points, 73 empty bands): 5.5 min on 4 vCPUs (AMD EPYC).", "Together these used 19 vCPU-hours."]}}